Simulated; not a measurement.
{"title": "A matched pair for the selective deposition of Ru: Ru(tmm)(CO)₃, with aniline as the inhibitor, on Ru(0001) and on chlorinated HfO₂", "precursor": "Ru(tmm)(CO)₃ [tricarbonyl(trimethylenemethane)ruthenium]", "inhibitor": "aniline", "co-reactant": "H₂ [hydrogen]", "series": ["Selective deposition: Ru(tmm)(CO)₃ [tricarbonyl(trimethylenemethane)ruthenium], after aniline, on two surfaces. The first is bare Ru(0001), and the second is each member in turn"], "method": "Plane-wave PAW DFT, on periodic slabs. Learned potentials quenched any glass and proposed the poses and paths, and r²SCAN+rVV10 refined the lowest, so it gives the structures, bond lengths and charges. The other functionals' energies are single points on those structures, with hybrids only where the slab has a gap. A lower pose or path may exist, and only a few sorts of first reaction were searched. On a layer those were up to three sorts at what is left of the surface, and one attack on the inhibitor.", "known_errors": "Such calculations failed our test of whether they predict a measured selectivity. A kinetic rule, which we fixed beforehand, turned their energies into a call of growth on one surface, on the other, or with no selectivity. It was right for 22 of 50 published cases (44%), where always saying “no selectivity” is right for 25. Of the 25 selective cases it got 6 and had 3 backwards, and it called 9 of the other 25 selective. Where all the functionals agreed it was right for 19 of 38. On 24 further cases it got 11, as does that same guess. This tests the slabs, the energies and that rule together, and says nothing of any one energy's accuracy. The simpler comparisons of rates that are given here weren't tested themselves, and neither they nor the methods' agreement should be read as a forecast of whether or where a film grows. Each surface is one small, ideal patch, which is taken to stay as it is. A rate is that of the most reactive site that was found, however scarce, so a face with few such sites can seem as reactive as one with many. Steps, grain boundaries, dirt, later reactions, the precursor's decomposition in the gas and the growth of nuclei are left out, so a ratio of first steps' rates isn't a film's selectivity. This method's transition states missed our check against measurements: r²SCAN+rVV10 put 18 of 19, mostly of small molecules on silicon and metals, lower against the gas than experiments do, and was off by 0.38 eV on average (76% of their mean size, or 3.7 decades in a rate at 250 °C), and rev-vdW-DF2 by 0.30 eV (59%). A second check judged r²SCAN+rVV10's mean errors by pass marks that we fixed beforehand. Its measurements are mostly of small molecules, and its desorptions mostly of weakly bound ones, near 200 K. The 55 free-energy barriers to desorption from metals were 22% off, mostly too high, which passes, but is no better than guessing one value for all (rev-vdW-DF2 was 30% off, mostly too low, and misses). Without Au and Ag r²SCAN+rVV10's error is 32%, which would miss. The 31 on bare oxides and graphite were 18% off, which passes (rev-vdW-DF2 was 29% off, and misses). The 20 prefactors of desorption were 1.5 decades off, mostly too high, which only just passes, but is no better than guessing one value for all. The 16 free-energy barriers to a first reaction on metals were 26% off, mostly too low, which misses (rev-vdW-DF2 was 26% off, mostly too low, and misses). The 14 free-energy barriers to a layer's decomposition on metals were 51% off, mostly too high, which misses, and is no better than guessing one value for all (rev-vdW-DF2 was 50% off, and misses). The worst was four times too high, in a perfect layer that left its fragments no free site, and 3 more layers gave no value. The 10 chances that a precursor reacts at a collision were 4.2 decades off, too high in 8, which misses, and is no better than guessing one value for all (rev-vdW-DF2 was 4.0 decades off, too high in 8, and misses). About half of those references are our estimates from the dose that saturates a face, whereas the calculation is for its best site. The 12 chances that H₂ or CH₄ reacts at a collision with a metal were 1.6 decades off, too high in 12, which passes (rev-vdW-DF2 was 1.0 decades off, too high in 10, and passes). The 43 full layers' densities were 27% off, which misses. On metals the outcome was right for 42 of 43 molecules that react on heating, and 18 of 27 that leave whole, which misses. Another 5 of its slowest cases hadn't ended. No rate was checked for a precursor of Mo, Ru or Hf, on a native oxide, or for any precursor on a layer.", "definitions": "Energies are electronic ones, in eV, with no zero-point term. A binding energy, a top and a reaction energy count from the surface and the molecule apart, and are negative where they lie lower. A reaction's top is its highest saddle, or what stands in for one, and its products may lie higher still. Its barrier is that top above the whole molecule's bound state, as it's given. No barrier was searched between that state and the gas or a path's start, so the desorption barrier is taken as the binding's size. A reaction's values are those of the site where its path was followed, and its product may lie lower at another. A table of the fastest reaction's rates takes each method's own fastest at each temperature. But on a layer each reaction's way in from the gas was followed too, and gives the top where it's the harder step. A layer's loss counts from the intact layer, with any co-reactant apart. It's that of one of the better-held molecules, so a weaker one may go sooner, and the last ones later. A method that has no value for it is given r²SCAN+rVV10's in the fates. Those and the uptakes are a freshly dosed layer's, before any co-reactant. A star marks what is bound to the surface, and ·H a molecule or ligand that has taken up a hydrogen.", "rates": {"about": "Rates are by transition-state theory, from each named method's energies on r²SCAN+rVV10's structures, with a value for each temperature. The spread is the range of the methods' logarithms. rev-vdW-DF2 and optB88-vdW are close kin, so their agreement shows little. Gases are ideal, with their translation, rigid rotation, symmetry number and spin. Calculated vibrations are r²SCAN+rVV10's harmonic ones, of the whole molecule and of the surface's light atoms that it engages. A small imaginary one counts as real, and any under 50 cm⁻¹ is raised to that. Estimated vibrations come from a rule of ours, which turns a gas's rigid motions into soft vibrations and is fitted to calculated ones, so their prefactors are only typical ones. On 919 calculated states, most of them outside that fit, it misses the free energy's thermal part by 12% on average (about 13-fold in a rate at 280 °C), and by far more with bulky ligands, so it's shifted to match a like calculated state where there is one. For a bulky precursor that is bonded or reacting on an insulator's layer, that shift instead comes from fits of ours to how tightly its structure is held, made on about 4,000 calculated states. With each face left out in turn, they miss those states' thermal part by 5% on average (about threefold in a rate at 250 °C). They're less sure in the most crowded states, and at a top that is no saddle. On a conductor's layer the same fits are used, and are less sure, since they were made on insulators. They're corrected there by half of their mean miss on the clean face, for that precursor or else for others. Every site is taken to cover 0.2 nm², to match the calculated one, to ignore its neighbours and to trap each molecule that strikes it while it's empty. Desorption follows from that by detailed balance. “At once” marks a constant over kT/h, about 10¹³ s⁻¹, where this theory fails and no spread is given. A reaction's rate is how fast an unreacted site is converted for good, if that were its only reaction. A product can fall back until its by-product leaves, or until a further step uses it up, which is assumed to take a second. Only the time that a site spends unreacted is counted, so a rate can exceed that step's. A layer's group that leaves as a molecule counts as lost only once it's in the gas. An H atom that splits off an arriving molecule on a metal is assumed not to return. The rate includes the wait for a molecule, so it can't exceed the collisions, and methods that all reach that limit may still differ on the barrier. Tunnelling, other conformers and a weakly bound molecule's free gliding are left out, so the spread isn't the whole error. These are single steps on an ideal face, and not rates of growth.", "celsius": [150, 250, 350], "pressures_Pa": {"precursor": 10, "inhibitor": 100, "co-reactant": 100}}, "surfaces": {"Ru(0001)": {"is": "bare Ru(0001)", "work_function_eV": {"r²SCAN+rVV10": 5.15}}, "chlorinated HfO₂": {"is": "chlorinated monoclinic HfO₂(-111), with 2.3 terminal Cl and 6.9 bridging Cl per nm²", "note": "Its Cl are crowded, as close as about 3 Å, so taking one off also releases strain.", "slab's_band_edges_from_the_vacuum_eV": {"r²SCAN+rVV10": {"highest_filled": -7.85, "lowest_empty": -4.2}, "HSE06-D3(BJ)": {"highest_filled": -8.45, "lowest_empty": -3.81}}}}, "precursor_on_the_clean_surfaces": {"Ru(0001)": {"cell": "1.01 nm², 64 atoms before the gas, 3×3 k-points and 540 eV", "doubts": ["Some of these results are doubtful; see the notes after them."], "whole_molecule": {"held_by": "10 bonds between its C and the face's Ru, 3 bonds between its Ru and the face's Ru and 1 bond between its O and the face's Ru", "shortest_distances_Å": {"its C to the face's Ru": 2.0, "its Ru to the face's Ru": 2.66, "its O to the face's Ru": 2.19}, "its_most_stretched_bond": "Ru–C, by 61%", "bader_charge_of_the_bound_molecule_e": -1.39, "binding_energy_eV": {"r²SCAN+rVV10": -4.17, "rev-vdW-DF2": -3.54, "optB88-vdW": -3.2, "spread": "0.97 eV (23%)"}, "vibrations": "calculated", "desorption": {"log10_prefactor_per_second_at_250_C": 18.9, "log10_rate_constant_per_second": {"r²SCAN+rVV10": [-32.3, -22.5, -15.8], "rev-vdW-DF2": [-24.7, -16.3, -10.7], "optB88-vdW": [-20.7, -13.1, -8.0], "spread": [11.6, 9.4, 7.8]}}}, "fastest_reaction_by_r²SCAN+rVV10_at_250_C": {"equation": "Ru(tmm)(CO)₃ → C₇H₅O₃Ru* + H*, by C–H scission", "doubts": ["Its top is the highest structure on the lowest way through all that DFT's search calculated, and may be no true saddle.", "Some of these results are doubtful; see the notes after them."], "sort": "scission of one of its C–H bonds", "lengths_at_its_top_Å": {"C–H, parting": 1.57}, "bader_charge_of_the_gas's_atoms_at_its_end_e": -1.74, "barrier_eV": {"r²SCAN+rVV10": 0.26, "rev-vdW-DF2": 0.26, "optB88-vdW": 0.31, "spread": "0.05 eV (19%)"}, "top_eV": {"r²SCAN+rVV10": -3.91, "rev-vdW-DF2": -3.27, "optB88-vdW": -2.89, "spread": "1.02 eV (26%)"}, "reaction_energy_eV": {"r²SCAN+rVV10": -4.55, "rev-vdW-DF2": -3.88, "optB88-vdW": -3.49, "spread": "1.06 eV (23%)"}, "vibrations": "calculated", "log10_prefactor_per_second_at_250_C": 13.1, "notes_on_the_results": {"doubts": ["An approximate top stands in for its transition state, so its rate is rough."]}}, "log10_rate_of_the_fastest_reaction_per_site_per_second": {"r²SCAN+rVV10": [4.2, 4.2, 4.1], "rev-vdW-DF2": [4.2, 4.2, 4.1], "optB88-vdW": [4.2, 4.2, 4.1], "spread": [0.0, 0.0, 0.0]}, "other_reactions": [{"equation": "Ru(tmm)(CO)₃ → Ru(tmm)(CO)₂* + CO*", "doubts": ["Some of these results are doubtful; see the notes after them."], "r²SCAN+rVV10": {"top_eV": -3.94, "reaction_energy_eV": -4.26}, "notes_on_the_results": {"doubts": ["At 250 °C its product mostly falls back.", "Its top has no imaginary vibration among the atoms that were moved, so it's very flat, or needs more of the face to move.", "Its reaction energy is that of a lower form of the product, to which no way was calculated."]}}], "notes_on_the_results": {"doubts": ["The bound molecule has a bond far longer than in the gas (Ru–C, by 61%), so it's only loosely called whole. Its binding, and the barriers that count from it, are those of a molecule that has already opened or partly come apart."]}}, "chlorinated HfO₂": {"cell": "1.31 nm², 120 atoms before the gas, 1×1 k-points and 540 eV", "whole_molecule": {"held_by": "no bond or hydrogen bond, going by distances", "shortest_distances_Å": {"its H to the face's Cl": 2.83}, "bader_charge_of_the_bound_molecule_e": -0.01, "binding_energy_eV": {"r²SCAN+rVV10": -0.51, "rev-vdW-DF2": -0.43, "optB88-vdW": -0.62, "HSE06-D3(BJ)": -0.62, "ωB97M-V": -0.58, "spread": "0.19 eV (37%)"}, "vibrations": "calculated", "desorption": {"log10_rate_constant_per_second": {"r²SCAN+rVV10": [12.1, "at once", "at once"], "rev-vdW-DF2": ["at once", "at once", "at once"], "optB88-vdW": [10.8, 12.0, 12.8], "HSE06-D3(BJ)": [10.8, 12.0, 12.8], "ωB97M-V": [11.4, 12.5, "at once"]}}}, "fastest_reaction_by_r²SCAN+rVV10_at_250_C": {"equation": "Ru(tmm)(CO)₃ → Ru(tmm)(CO)₂* + CO", "sort": "loss of its CO to the gas", "lengths_at_its_top_Å": {"Ru–C, parting": 2.89, "Ru–Cl, forming": 3.03}, "barrier_eV": {"r²SCAN+rVV10": 1.9, "rev-vdW-DF2": 1.85, "optB88-vdW": 1.78, "HSE06-D3(BJ)": 1.96, "spread": "0.18 eV (9%)"}, "top_eV": {"r²SCAN+rVV10": 1.39, "rev-vdW-DF2": 1.42, "optB88-vdW": 1.15, "HSE06-D3(BJ)": 1.35, "spread": "0.27 eV (19%)"}, "reaction_energy_with_the_by_product_in_the_gas_eV": {"r²SCAN+rVV10": 1.17, "rev-vdW-DF2": 1.2, "optB88-vdW": 0.99, "HSE06-D3(BJ)": 0.95, "spread": "0.25 eV (21%)"}, "desorption_barrier_of_the_by_product_eV": {"r²SCAN+rVV10": 0.2, "rev-vdW-DF2": 0.19, "optB88-vdW": 0.26, "HSE06-D3(BJ)": 0.25, "spread": "0.07 eV (35%)"}, "vibrations": "calculated", "log10_prefactor_per_second_at_250_C": 14.1}, "log10_rate_of_the_fastest_reaction_per_site_per_second": {"r²SCAN+rVV10": [-16.2, -12.9, -10.7], "rev-vdW-DF2": [-16.5, -13.2, -10.9], "optB88-vdW": [-13.4, -10.6, -8.7], "HSE06-D3(BJ)": [-15.7, -12.5, -10.3], "spread": [3.1, 2.6, 2.2]}}}, "inhibitor_on_the_clean_surfaces": {"Ru(0001)": {"cell": "1.01 nm², 64 atoms before the gas, 3×3 k-points and 510 eV", "whole_molecule": {"held_by": "3 bonds between its C and the face's Ru and 1 bond between its N and the face's Ru", "shortest_distances_Å": {"its C to the face's Ru": 2.15, "its N to the face's Ru": 2.21}, "its_most_stretched_bond": "C–C, by 4%", "bader_charge_of_the_bound_molecule_e": -0.29, "binding_energy_eV": {"r²SCAN+rVV10": -3.48, "rev-vdW-DF2": -3.03, "optB88-vdW": -2.75, "spread": "0.73 eV (21%)"}, "vibrations": "calculated", "desorption": {"log10_prefactor_per_second_at_250_C": 19.0, "log10_rate_constant_per_second": {"r²SCAN+rVV10": [-22.2, -14.3, -8.9], "rev-vdW-DF2": [-16.8, -10.0, -5.3], "optB88-vdW": [-13.5, -7.2, -3.0], "spread": [8.7, 7.1, 5.9]}}}, "fastest_reaction_by_r²SCAN+rVV10_at_250_C": {"equation": "aniline → NHPh* + H*, by N–H scission", "doubts": ["Some of these results are doubtful; see the notes after them."], "sort": "scission of its N–H bond", "lengths_at_its_top_Å": {"N–H, parting": 1.45}, "bader_charge_of_the_gas's_atoms_at_its_end_e": -1.01, "barrier_eV": {"r²SCAN+rVV10": 0.95, "rev-vdW-DF2": 0.91, "optB88-vdW": 0.94, "spread": "0.04 eV (4%)"}, "top_eV": {"r²SCAN+rVV10": -2.53, "rev-vdW-DF2": -2.12, "optB88-vdW": -1.8, "spread": "0.73 eV (29%)"}, "reaction_energy_eV": {"r²SCAN+rVV10": -3.47, "rev-vdW-DF2": -3.03, "optB88-vdW": -2.73, "spread": "0.74 eV (21%)"}, "vibrations": "calculated and estimated", "log10_prefactor_per_second_at_250_C": 13.3, "notes_on_the_results": {"doubts": ["By r²SCAN+rVV10 at 250 °C its H could return within a second, so its rate holds only if that H is carried off.", "Its reaction energy is that of a lower form of the product, to which no way was calculated."]}}, "log10_rate_of_the_fastest_reaction_per_site_per_second": {"r²SCAN+rVV10": [4.1, 5.3, 5.3], "rev-vdW-DF2": [4.6, 5.3, 5.3], "optB88-vdW": [4.2, 5.3, 5.3], "spread": [0.5, 0.0, 0.0]}, "other_reactions": [{"equation": "aniline → C₆H₆N* + H*, by C–H scission", "r²SCAN+rVV10": {"top_eV": -2.55, "reaction_energy_eV": -3.14}}]}, "chlorinated HfO₂": {"cell": "1.31 nm², 120 atoms before the gas, 1×1 k-points and 540 eV", "whole_molecule": {"held_by": "no bond or hydrogen bond, going by distances", "shortest_distances_Å": {"its N to the face's Hf": 3.46}, "bader_charge_of_the_bound_molecule_e": 0.07, "binding_energy_eV": {"r²SCAN+rVV10": -0.66, "rev-vdW-DF2": -0.6, "optB88-vdW": -0.76, "HSE06-D3(BJ)": -0.76, "ωB97M-V": -0.73, "spread": "0.16 eV (24%)"}, "vibrations": "calculated", "desorption": {"log10_prefactor_per_second_at_250_C": 17.1, "log10_rate_constant_per_second": {"r²SCAN+rVV10": [10.6, 11.9, 12.7], "rev-vdW-DF2": [11.4, 12.5, "at once"], "optB88-vdW": [9.5, 11.0, 11.9], "HSE06-D3(BJ)": [9.5, 11.0, 12.0], "ωB97M-V": [9.8, 11.2, 12.1], "spread": [1.9, 1.5, null]}}}, "fastest_reaction_by_r²SCAN+rVV10_at_250_C": {"equation": "Cl* + aniline → NHPh* + HCl", "doubts": ["Some of these results are doubtful; see the notes after them."], "sort": "condensation of its N–H with the face's Cl", "lengths_at_its_top_Å": {"H–N, parting": 1.07, "H–Cl, forming": 1.83, "N–Hf, forming": 2.38}, "barrier_eV": {"r²SCAN+rVV10": 1.52, "rev-vdW-DF2": 1.5, "optB88-vdW": 1.54, "HSE06-D3(BJ)": 1.44, "ωB97M-V": 1.54, "spread": "0.10 eV (7%)"}, "top_eV": {"r²SCAN+rVV10": 0.86, "rev-vdW-DF2": 0.91, "optB88-vdW": 0.79, "HSE06-D3(BJ)": 0.69, "ωB97M-V": 0.81, "spread": "0.22 eV (26%)"}, "reaction_energy_with_the_by_product_in_the_gas_eV": {"r²SCAN+rVV10": 0.86, "rev-vdW-DF2": 0.81, "optB88-vdW": 0.7, "HSE06-D3(BJ)": 0.78, "ωB97M-V": 0.79, "spread": "0.16 eV (19%)"}, "desorption_barrier_of_the_by_product_eV": {"r²SCAN+rVV10": 0.24, "rev-vdW-DF2": 0.2, "optB88-vdW": 0.26, "HSE06-D3(BJ)": 0.27, "ωB97M-V": 0.24, "spread": "0.07 eV (29%)"}, "vibrations": "calculated", "log10_prefactor_per_second_at_250_C": 11.3, "notes_on_the_results": {"doubts": ["Its saddle is very loose, or another motion's.", "A path with a saddle 0.12 eV lower was passed over, for its poorer product or its other stages."]}}, "log10_rate_of_the_fastest_reaction_per_site_per_second": {"r²SCAN+rVV10": [-11.7, -9.6, -8.1], "rev-vdW-DF2": [-12.2, -10.0, -8.5], "optB88-vdW": [-10.8, -8.9, -7.5], "HSE06-D3(BJ)": [-9.6, -7.9, -6.7], "ωB97M-V": [-11.1, -9.1, -7.7], "spread": [2.6, 2.1, 1.8]}}}, "inhibitor_layers": {"Ru(0001)": {"form": "a layer of C₆H₆N from aniline, held by N–Ru and C–Ru bonds (aniline → C₆H₆N* + ½ H₂)", "molecules_in_the_cell": 3, "molecules_per_nm2": 1.9, "height_Å": 2.6, "bonds_to_the_face": {"N–Ru": {"for_each_molecule": 1.0, "mean_Å": 2.14}, "C–Ru": {"for_each_molecule": 4.7, "mean_Å": 2.28}}, "share_of_the_face_hidden_from_above": 0.74, "widest_opening_from_above_Å": 3.6, "widest_opening_with_one_missing_Å": 6.8, "energy_of_adding_the_first_eV": {"r²SCAN+rVV10": -2.85, "rev-vdW-DF2": -2.47, "optB88-vdW": -2.26, "spread": "0.59 eV (21%)"}, "loss_by_H₂": {"equation": "C₆H₆N* + H₂ → aniline + H*", "doubts": ["Some of these results are doubtful; see the notes after them."], "top_eV": {"rev-vdW-DF2": -0.07, "optB88-vdW": 0.04}, "note": "In r²SCAN+rVV10 its top is crossed far faster than this, and the rate is set by the escape of what leaves.", "reaction_energy_with_the_by_product_adsorbed_eV": {"rev-vdW-DF2": -0.86, "optB88-vdW": -0.77}, "reaction_energy_with_the_by_product_in_the_gas_eV": {"r²SCAN+rVV10": 1.84, "rev-vdW-DF2": 1.58, "optB88-vdW": 1.45, "spread": "0.39 eV (21%)"}, "vibrations": "calculated", "log10_rate_per_molecule_per_second": {"r²SCAN+rVV10": [-14.5, -9.3, -6.3], "rev-vdW-DF2": [-10.7, -6.8, -4.2], "optB88-vdW": [-9.2, -5.6, -3.2], "spread": [5.3, 3.7, 3.1]}, "notes_on_the_results": {"doubts": ["The layer is crowded, in that its weakest molecule gains 0.5 eV less than a lone one in r²SCAN+rVV10. Any one molecule's loss can relieve that, so a fast loss may only thin the layer."]}}}, "chlorinated HfO₂": {"no_layer": "No layer was built, since by r²SCAN+rVV10 the whole molecule leaves within a second even at 100 °C, and no reaction that was found would leave a lasting product within an hour at 1 kPa and up to 400 °C."}}, "precursor_on_a_full_layer": {"Ru(0001)": {"cell": "1.57 nm², with 139 atoms in the slab and its layer, 2×2 k-points and a cutoff of 540 eV", "not_searched": ["No further reaction was searched, since in the learned potential the precursor reacts freely with the face itself."], "whole_molecule": {"held_by": "bonding of its C to the face's Ru, bonding of its Ru to the face's Ru, bonding of its O to the face's Ru and hydrogen bonding of its O to an inhibitor's H", "shortest_distances_Å": {"its C to the face's Ru": 1.94}, "height_of_its_Ru_above_the_undisturbed_layer's_highest_heavy_atom_Å": 0.1, "bader_charge_of_the_bound_molecule_e": -1.5, "binding_energy_eV": {"r²SCAN+rVV10": -3.82, "rev-vdW-DF2": -3.33, "optB88-vdW": -3.19, "spread": "0.63 eV (16%)"}, "vibrations": "estimated", "desorption": {"log10_prefactor_per_second_at_250_C": 20.4, "log10_rate_constant_per_second": {"r²SCAN+rVV10": [-24.7, -16.1, -10.2], "rev-vdW-DF2": [-18.9, -11.3, -6.3], "optB88-vdW": [-17.1, -9.9, -5.1], "spread": [7.6, 6.2, 5.1]}}}, "fastest_reaction_by_r²SCAN+rVV10_at_250_C": {"equation": "Ru(tmm)(CO)₃ → Ru(tmm)(CO)₂* + CO*", "doubts": ["Some of these results are doubtful; see the notes after them."], "sort": "scission of its Ru–CO bond", "lengths_at_its_top_Å": {"Ru–C, parting": 2.75}, "barrier_eV": {"r²SCAN+rVV10": 0.11, "rev-vdW-DF2": 0.12, "optB88-vdW": 0.13, "spread": "0.02 eV (18%)"}, "top_eV": {"r²SCAN+rVV10": -3.72, "rev-vdW-DF2": -3.21, "optB88-vdW": -3.06, "spread": "0.66 eV (18%)"}, "reaction_energy_eV": {"r²SCAN+rVV10": -4.05, "rev-vdW-DF2": -3.57, "optB88-vdW": -3.37, "spread": "0.68 eV (17%)"}, "vibrations": "estimated", "log10_prefactor_per_second_at_250_C": 12.9, "notes_on_the_results": {"doubts": ["By r²SCAN+rVV10 at 250 °C its product mostly falls back, so its rate rests on the assumed further step, and would be higher if that is quicker."]}}, "log10_rate_of_the_fastest_reaction_per_site_per_second": {"r²SCAN+rVV10": [2.9, 2.4, 2.0], "rev-vdW-DF2": [2.9, 2.4, 2.1], "optB88-vdW": [2.3, 1.9, 1.6], "spread": [0.6, 0.5, 0.5]}}}, "precursor_on_a_layer_with_one_molecule_missing": {"Ru(0001)": {"cell": "1.57 nm², with 126 atoms in the slab and its layer, 2×2 k-points and a cutoff of 540 eV", "not_searched": ["No further reaction was searched, since in the learned potential the precursor reacts freely with the face itself."], "whole_molecule": {"held_by": "bonding of its C to the face's Ru, bonding of its Ru to the face's Ru and bonding of its O to the face's Ru", "shortest_distances_Å": {"its C to the face's Ru": 1.94}, "height_of_its_Ru_above_the_undisturbed_layer's_highest_heavy_atom_Å": 0.1, "bader_charge_of_the_bound_molecule_e": -1.24, "binding_energy_eV": {"r²SCAN+rVV10": -4.12, "rev-vdW-DF2": -3.48, "optB88-vdW": -3.31, "spread": "0.81 eV (20%)"}, "vibrations": "estimated", "desorption": {"log10_prefactor_per_second_at_250_C": 18.9, "log10_rate_constant_per_second": {"r²SCAN+rVV10": [-30.0, -20.6, -14.3], "rev-vdW-DF2": [-22.3, -14.4, -9.1], "optB88-vdW": [-20.3, -12.8, -7.7], "spread": [9.7, 7.8, 6.6]}}}, "fastest_reaction_by_r²SCAN+rVV10_at_250_C": {"equation": "Ru(tmm)(CO)₃ → Ru(tmm)(CO)₂* + CO*", "doubts": ["Some of these results are doubtful; see the notes after them."], "sort": "scission of its Ru–CO bond", "lengths_at_its_top_Å": {"Ru–C, parting": 2.36}, "barrier_eV": {"r²SCAN+rVV10": 0.18, "rev-vdW-DF2": 0.15, "optB88-vdW": 0.12, "spread": "0.06 eV (33%)"}, "top_eV": {"r²SCAN+rVV10": -3.94, "rev-vdW-DF2": -3.33, "optB88-vdW": -3.19, "spread": "0.75 eV (19%)"}, "reaction_energy_eV": {"r²SCAN+rVV10": -4.14, "rev-vdW-DF2": -3.57, "optB88-vdW": -3.38, "spread": "0.76 eV (18%)"}, "vibrations": "estimated", "log10_prefactor_per_second_at_250_C": 12.9, "notes_on_the_results": {"doubts": ["By r²SCAN+rVV10 at 250 °C its product mostly falls back, so its rate rests on the assumed further step, and would be higher if that is quicker, as when its parts move apart on the metal or one of them desorbs."]}}, "log10_rate_of_the_fastest_reaction_per_site_per_second": {"r²SCAN+rVV10": [0.5, 0.4, 0.4], "rev-vdW-DF2": [1.3, 1.1, 1.0], "optB88-vdW": [1.1, 0.9, 0.8], "spread": [0.8, 0.7, 0.6]}}}, "comparison": {"about": "These are calculated steps on ideal slabs, and no forecast of whether or where a film grows, even where the methods agree. A rule that we built on such steps called 22 of 50 published cases of selective deposition rightly (44%), where always saying “no selectivity” gets 25. What follows comes from the same states as the rates above. The precursor's uptake is how often an empty site gains it for at least a second. Where the bound molecule stays that long, every collision is assumed to count, less any that a calculated saddle before that state turns back. Otherwise it's the collisions times the chance of its likeliest reaction that leaves its central atom there. It has a range where a product can fall back or carry that atom off, or where the whole molecule, if it ignored its neighbours, would fill most sites but leaves within a second, as the further step that uses that state up takes a second or no time. Where r²SCAN+rVV10 has a by-product leave within that second, its calculated exit is the further step, and gives no range. By our own criterion the inhibitor stays where a lone molecule takes the layer's form within 100 s at 100 Pa, and then can't return to the gas within a second. A form that loses an H to a metal, or an acidic one to a bare metallic nitride's N or a metal's adsorbed O (whose hop to the metal is assumed), stays instead unless it's over 0.2 eV uphill in free energy, with that H adsorbed or gone as H₂ at 0.1 Pa, and always where we lack the H's energy. The layer is then taken to be complete, unless heat removes one of its molecules, or takes one over the top of a scission on a metal (other than a β hydrogen's), within a second, which may only thin it, and the precursor then has no rate. Nor has it where a form that wouldn't last crosses such a top, or loses one of two fragments other than H, sooner than it returns to the gas. Otherwise, where no form stays the surface is taken to be clean, though a few molecules may still break there, and where only another form does, whose layer wasn't calculated, the precursor has no rate. A layer is full by our own cut-off on what a further molecule gains, and a missing molecule's site is as it was before the inhibitor came. Further bonds, cross-links and reactions of a molecule's leftover ligands are left out, and only a few sorts of loss were searched. A form that has given off a by-product is assumed not to return, though on a hydroxylated oxide it might, by taking a neighbouring OH's proton.", "the_inhibitor's_fate": {"Ru(0001)": {"note": "These leave out its decomposition, which has no calculated rate.", "r²SCAN+rVV10": ["stays unless it decomposes", "stays unless it decomposes", "stays unless it decomposes"], "rev-vdW-DF2": ["stays unless it decomposes", "stays unless it decomposes", "stays unless it decomposes"], "optB88-vdW": ["stays unless it decomposes", "stays unless it decomposes", "stays unless it decomposes"]}, "chlorinated HfO₂": {"r²SCAN+rVV10": ["reacts too slowly to stay", "reacts too slowly to stay", "reacts too slowly to stay"], "rev-vdW-DF2": ["reacts too slowly to stay", "reacts too slowly to stay", "reacts too slowly to stay"], "optB88-vdW": ["reacts too slowly to stay", "reacts too slowly to stay", "reacts too slowly to stay"], "HSE06-D3(BJ)": ["reacts too slowly to stay", "reacts too slowly to stay", "reacts too slowly to stay"], "ωB97M-V": ["reacts too slowly to stay", "reacts too slowly to stay", "reacts too slowly to stay"]}}, "log10_of_the_precursor's_uptake_on_Ru(0001)_over_that_on_chlorinated HfO₂": {"without the inhibitor": {"r²SCAN+rVV10": [20.4, 17.1, 14.8], "rev-vdW-DF2": [20.8, 17.4, 15.0], "optB88-vdW": [17.6, 14.8, 12.9], "spread": [3.2, 2.6, 2.1]}}, "at_250_C": {"the inhibitor": "By r²SCAN+rVV10, on Ru(0001) the inhibitor stays unless it decomposes, and on chlorinated HfO₂ it reacts too slowly to stay. On Ru(0001) one more molecule would still lower the free energy, by about 0.2 eV, so a real layer may be denser, and may block better. On Ru(0001) no rate is given for the layer's loss by heat. The film's own surface is like Ru(0001), so in this model further doses of the inhibitor would fare on the film as they do there.", "without the inhibitor": "By r²SCAN+rVV10, on Ru(0001) the precursor binds by 4.2 eV and stays, and is assumed to be taken up at every collision, which is an upper limit, as any barrier on its way in is left out. On Ru(0001) its bound state already has a bond far longer than in the gas, and so is partly reacted. On chlorinated HfO₂ the precursor is taken up by reacting (Ru(tmm)(CO)₃ → Ru(tmm)(CO)₂* + CO), at under 10^-10 s⁻¹. Its calculated uptake is at least tenfold faster on Ru(0001) by all 3 methods."}}, "run_times": {"about": "Measured hours of all the calculations that this pair draws on, most of which other records share. A card is a GPU.", "programs": ["dft", "dft", "PET-MAD-S 1.6.0", "simple-dftd3 1.7"], "r²SCAN+rVV10": {"core_hours": 1433.65}, "rev-vdW-DF2": {"core_hours": 159.31}, "optB88-vdW": {"core_hours": 166.83}, "HSE06-D3(BJ)": {"core_hours": 121.54}, "ωB97M-V": {"core_hours": 275.16, "card_hours": 0.01}, "searches, and other runs": {"core_hours": 352.84, "card_hours": 0.16}}}